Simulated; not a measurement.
{"formula": "Ta3SiTe6", "space_group": "Pnma", "property": "orbital make-up of the electronic states", "method": {"name": "r²SCAN+rVV10, with Löwdin's projections of the states", "program": "our DFT code", "known_error": "In our tests on 61 crystals, our DFT code and VASP agreed within 0.05 eV on a centre and 1 point on a share nine times in ten, but another choice of orbitals often changes a share by 10 to 60% of itself, and typically moves a centre by 0.1 eV, or by 0.3 for an early metal's d and 0.7 for a metal's p."}, "notes": ["Our DFT code projects the states on free atoms' orbitals, made orthogonal by Löwdin's method, and our own script averages over energy, so counts and shares are approximate.", "A shell's centre is the mean energy of the middle 80% of its filled states, over all its element's atoms, and its marks are the means around their 10% and 90% points. Its count includes its share of the bonds, so a formally empty shell has one too.", "Energies are from the Fermi level, and states are counted down to −17 eV. A shell may have gaps between its marks, so its centre is a mean and needn't be a level. Weight in a distant band can pull a mark far out, and the centre too.", "Densities of states are of both spins, and are converged to about 5%, except beside narrow peaks and in dips. Those at the Fermi level are averaged over about 0.1 eV, so beside a steep edge they take in its tail.", "The rest of the states lies in shells that aren't named, such as most elements' outer s, or in no orbital, as between the atoms. Most metals' empty p shells aren't projected on, so their neighbours' counts and shares take in part of that weight.", "These states are calculated without spin–orbit coupling, which would split Ta 5d and Te 5p."], "values": {"filled_shells": {"Ta 5d": {"electrons_per_atom": 4.1, "centre_eV": -2.44, "lower_mark_eV": null, "upper_mark_eV": -0.4}, "Si 3p": {"electrons_per_atom": 2.7, "centre_eV": null, "lower_mark_eV": null, "upper_mark_eV": -1.7}, "Te 5s": {"electrons_per_atom": 1.8, "centre_eV": -11.3, "lower_mark_eV": -12.7, "upper_mark_eV": -6.2}, "Te 5p": {"electrons_per_atom": 4.2, "centre_eV": -3.07, "lower_mark_eV": -5.6, "upper_mark_eV": -1.1}}, "states_at_the_fermi_level_per_eV_per_atom": 0.37, "mean_states_per_eV_per_atom_in_ranges_from_the_fermi_level": {"−1.5 to 0 eV": 0.62, "−0.3 to 0 eV": 0.36, "0 to 0.3 eV": 0.26, "0 to 1.5 eV": 0.14}, "shares_at_the_fermi_level_percent": {"Ta 5d": 70, "Te 5p": 24, "Te 5s": 2, "Si 3p": 1, "the rest": 4}, "states_at_the_fermi_level_per_eV_per_atom_of_its_element": {"Ta 5d": 0.85, "Si 3p": 0.031, "Te 5s": 0.01, "Te 5p": 0.15}}, "structure": {"cell": {"a": 6.366, "b": 14.222, "c": 11.506}, "sites": [["Ta", "4c", 0.0303, 0.25, 0.188], ["Ta", "4c", 0.3056, 0.25, 0.5316], ["Ta", "4c", 0.3339, 0.25, 0.8358], ["Si", "4c", 0.4252, 0.25, 0.0751], ["Te", "8d", 0.1476, 0.1223, 0.998], ["Te", "8d", 0.153, 0.1171, 0.6816], ["Te", "8d", 0.2018, 0.1185, 0.3437]], "relaxed_in": "r²SCAN+rVV10", "starting_structure": "a calculated one from the Materials Project"}, "ground_state": {"method": "r²SCAN+rVV10", "program": "our DFT code", "energy_above_hull_meV_per_atom": 0, "magnetic_order": "none"}, "notes_on_the_results": {"notes": ["Part of Si 3p lies far down, among the s bands, which pull its lower mark down to −11.4 eV, and can pull its centre too, which comes out at −4.58 eV, so neither is given as a value.", "Part of Ta 5d lies far down, among the s bands, which pull its lower mark down to −7.3 eV, so that isn't given as a value.", "Within 1.5 eV of the Fermi level the density of states, per eV and atom and averaged over about 0.1 eV, is highest (0.94) at −1.30 eV. Unaveraged, it is under 0.002, as in a gap or a very light band, from about +0.57 to +0.87 eV.", "The remaining notes are on the crystal's structure and ground state.", "The ground state's Fermi level lies about 0.6 eV below a gap of about 0.3 eV, with 4 holes between them for every 40 atoms."]}, "run_times": {"this_property": ["Our DFT code, r²SCAN+rVV10 single point with density of states (40 atoms, 54 k-points, 330-point k-mesh for the density of states): 6.8 min on 16 vCPUs (AMD EPYC)."]}}